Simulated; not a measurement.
{"formula": "Ba2CuO3", "space_group": "Immm", "property": "magnetic ordering temperature, exchange couplings and magnons", "method": {"name": "r²SCAN linear response, with a classical Monte Carlo", "program": "The DFT code and UppASD 6.0.2", "known_error": "On insulators it came within a fifth of the measured ordering temperature for 10 of 16 in our first test, but within a quarter for only 3 of 11 in a second, where it gave 0.5 to 5 times the measured one."}, "notes": ["The spins are turned slightly, with all the electrons free to relax, and the energy is mapped on E = −Σ J e·e over pairs of unit vectors, so a positive J favours parallel spins.", "The response is on a k-mesh of 108 points, with 132 empty bands and a smearing of 0.05 eV.", "The Curie–Weiss temperature is much rougher than an ordering temperature, and can have the wrong sign where couplings compete.", "A coupling's neighbours are the number of such pairs that an atom of its first site has, on average.", "With the same couplings, quantum spins S would have mean-field and Curie–Weiss temperatures (S + 1)/S times as large as these classical ones.", "On Cu, r²SCAN's magnons are probably too high, as Sr₂CuO₂Cl₂'s are by over half.", "The remaining notes are on the crystal's structure and ground state.", "r²SCAN can choose the wrong magnetic order, or give one to a crystal that really has none."], "caution": "Some of these results are doubtful; see the notes after them.", "structure": {"cell": {"a": 3.802, "b": 4.105, "c": 13.09}, "sites": [["Ba", "4i", 0, 0, 0.3544], ["Cu", "2a", 0, 0, 0], ["O", "2d", 0.5, 0, 0.5], ["O", "4i", 0, 0, 0.1469]], "relaxed_in": "r²SCAN", "starting_structure": "a calculated one from the Materials Project"}, "values": {"neel_temperature_K": null, "mean_field_temperature_K": 423, "curie_weiss_temperature_K": -301, "model_keeps_the_order": true, "magnon_bandwidth_meV": 516, "fastest_magnon_speed_km_per_s": 320, "mean_spins_with_what_they_induce_μB": {"Cu": 0.49}, "chief_couplings": [{"pair": "Cu–Cu", "distance_Å": 3.8, "neighbours": 2, "spins": "opposed", "J_meV": -0.02}, {"pair": "Cu–Cu", "distance_Å": 4.11, "neighbours": 2, "spins": "opposed", "J_meV": -46.4}, {"pair": "Cu–Cu", "distance_Å": 5.6, "neighbours": 2, "spins": "parallel", "J_meV": -0.06}, {"pair": "Cu–Cu", "distance_Å": 5.6, "neighbours": 2, "spins": "parallel", "J_meV": -0.01}, {"pair": "Cu–Cu", "distance_Å": 8.21, "neighbours": 2, "spins": "parallel", "J_meV": 8.6}, {"pair": "Cu–Cu", "distance_Å": 12.32, "neighbours": 2, "spins": "opposed", "J_meV": -2.0}, {"pair": "Cu–Cu", "distance_Å": 12.32, "neighbours": 8, "spins": "half opposed", "J_meV": 0.0}]}, "ground_state": {"method": "r²SCAN", "program": "dft", "energy_above_hull_meV_per_atom": 0, "magnetic_order": "antiferromagnetic"}, "notes_on_the_results": {"notes": ["In this calculation it is an insulator.", "All of one atom's couplings add up to: Cu +109 meV. In such a sum each counts as positive where it favours this order. The model fades them out between 7 and 14 Å, and each sum is of the faded ones, though the chief couplings are given whole. In the model, parallel spins lie 94 meV per spin above this order, with the structure held.", "In the model this order is stable against every small turn, so no spiral, canting or other order lies lower.", "In a classical Monte Carlo (UppASD) it orders at 16 K, against 423 K in mean field. Its couplings of over a twentieth of the strongest join the spins only into chains. The Monte Carlo's figure then rests on what little holds the order together, and on the shape of the sample that was simulated, so it isn't given as a value. Whether and where the real crystal orders would also depend on quantum fluctuations and on the anisotropy, which is left out.", "The magnons are from linear spin-wave theory without anisotropy. The long waves' speed in the slowest direction couldn't be settled.", "The remaining notes are on the crystal's structure and ground state.", "Without a U, the gap in r²SCAN of a compound with moments on an open d shell can be several times too narrow."]}, "run_times": {"this_property": ["r²SCAN single point (12 atoms, 72 k-points, spin-polarised, light settings): 9 s on 4 vCPUs (AMD EPYC).", "r²SCAN single point with exchange couplings (12 atoms, 108 k-points, spin-polarised): 88 s on 16 vCPUs (AMD EPYC).", "UppASD, classical Heisenberg Monte Carlo temperature scan with the model's ground state and spin waves (2 spins and 110 couplings per cell, supercells of some thousands of spins): 19 s on 16 vCPUs (AMD EPYC).", "Together these used 29 vCPU-minutes."]}}